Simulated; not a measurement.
{"formula": "Ti12In3Al", "space_group": "P4/mmm", "property": "magnetic ground state among collinear orders", "method": {"name": "r²SCAN", "program": "dft", "known_error": "On metals with no moment on V to Ni or in an f shell in our tests, it told rightly whether a magnet has a net moment or is an antiferromagnet in 4 of 7, gave moments to 7 of 18 that have no magnetic order, and made weak magnets' moments several times too large. Its competing phases and elements may have used any of our builds. Put on one zero, their energies agreed within 0.13 meV per atom in nine of ten, but about one magnetic run in fifty ended in another state."}, "notes": ["The moments are spins alone, and a site's is that within a sphere whose radius is about 0.4 of its atom's shortest bond.", "A label such as Ti1 counts that element's sites, in the structure's order.", "The polarisation is averaged over about 0.1 eV.", "r²SCAN can give a metal moments that are too large, or that the real one lacks, and can choose the wrong order."], "caution": "Some of these results are doubtful; see the notes after them.", "values": {"magnetic_order": "ferromagnetic", "kind_of_order_is_decided_in_this_method": true, "net_moment_μB_per_formula_unit": 17.08, "magnetisation_T": 0.68, "site_moments_μB": {"Ti1": 1.23, "Ti2": 0.93, "Ti3": 1.24, "Ti4": 1.23, "Ti5": 1.0, "In1": -0.07, "In2": -0.06, "Al": -0.05}, "spin_polarisation_at_fermi_level_percent": 12, "list_of_orders": [{"order": "parallel spins", "energy_meV_per_magnetic_atom": 0}, {"order": "spins opposed in half of the Ti3–Ti5 pairs at 2.96 Å, none of the Ti4–Ti4 pairs at 2.97 Å, none of the Ti3–Ti4 pairs at 2.99 Å and none of the Ti4–Ti4 pairs at 4.24 Å (0.2 to 1.2 μB on only 11/12 of the Ti)", "energy_meV_per_magnetic_atom": 14.7}, {"order": "spins opposed in half of the Ti4–Ti4 pairs at 2.97 Å, half of the Ti3–Ti4 pairs at 2.99 Å and all of the Ti4–Ti4 pairs at 4.24 Å (0.6 to 1.2 μB on only 2/3 of the Ti)", "energy_meV_per_magnetic_atom": 16.2}, {"order": "spins opposed in all of the Ti2–Ti5 pairs at 2.86 Å, all of the Ti3–Ti5 pairs at 2.96 Å, none of the Ti4–Ti4 pairs at 2.97 Å, all of the Ti3–Ti4 pairs at 2.99 Å and none of the Ti4–Ti4 pairs at 4.24 Å (0.3 to 0.8 μB on Ti)", "energy_meV_per_magnetic_atom": 31}]}, "structure": {"cell": {"a": 4.202, "c": 16.554}, "sites": [["Ti", "1a", 0, 0, 0], ["Ti", "1b", 0, 0, 0.5], ["Ti", "2g", 0, 0, 0.2566], ["Ti", "4i", 0, 0.5, 0.1279], ["Ti", "4i", 0, 0.5, 0.3828], ["In", "1c", 0.5, 0.5, 0], ["In", "2h", 0.5, 0.5, 0.2548], ["Al", "1d", 0.5, 0.5, 0.5]], "relaxed_in": "r²SCAN", "starting_structure": "a calculated one from the Alexandria database"}, "ground_state": {"method": "r²SCAN", "program": "dft", "energy_above_hull_meV_per_atom": 19}, "notes_on_the_results": {"notes": ["By their coarse meshes of k-points, the list's energies can be several meV off.", "This is the lowest state found from 37 collinear starts. The list's distances and energies, per Ti, are from rougher runs with fewer k-points, on the structure relaxed from parallel spins. With the two compared states relaxed and with the full k-points, the best other state (spins opposed in half of the Ti2–Ti5 pairs at 2.86 Å, half of Ti3–Ti5 at 2.96 Å, none of Ti4–Ti4 at 2.97 Å, none of Ti3–Ti4 at 2.99 Å and none of Ti4–Ti4 at 4.24 Å) lies 11.0 meV per Ti higher. The list leaves out further states, from +16.3 up."]}}